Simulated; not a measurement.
{"formula": "Hf2CoGa3", "space_group": "Cm", "property": "relaxed structure and formation energy", "method": {"name": "r²SCAN", "program": "dft", "known_error": "On magnetic metals in our tests, it missed measured formation enthalpies by 0.08 eV per atom and volumes by 2% on average. Its competing phases and elements may have used any of our builds. Put on one zero, their energies agreed within 0.13 meV per atom in nine of ten, but about one magnetic run in fifty ended in another state."}, "notes": ["A learned potential took the relaxation's first steps, and DFT finished it. No distortion of lower symmetry was looked for, except any that an order of spins or orbitals brings, so the crystal may be unstable against one.", "The values with spin–orbit coupling rest on a further run, with no atom moved and the spins started along c. All the others leave it out.", "The hull is built from a list of measured and predicted phases of these elements, in the same method. Most of those were relaxed by a learned potential and then loosely by DFT, which in a few left the potential's cell as it was.", "In our tests the cohesive energies of 22 transition metals missed by 0.4 eV per atom on average, and a compound carries its elements' errors in proportion.", "The states at the Fermi level are averaged over about 0.1 eV.", "A label such as Hf1 counts that element's sites, in the structure's order.", "The formation energy is relative to hcp Hf, ferromagnetic fcc Co (lower in r²SCAN than its usual form) and α-Ga.", "The relaxed crystal is itself among the listed phases, one from the Materials Project.", "r²SCAN puts the magnetic metals Cr, Fe and Co too low in energy beside many of their compounds, so one that has been made can seem unstable, most of all where that element is among its competing phases. In our tests, the formation energies of CoSb, Co₂P, Zr₂Co, HfCo₂, FeGe, FeSi and Cr₃Si lay about 0.1 to 0.2 eV per atom above measured ones, but those of Pt's alloys with Cr or Fe (CrPt₃, FePt, FePt₃ and Fe₃Pt) lay about as far below.", "r²SCAN can give a metal moments that are too large, or that the real one lacks, and can choose the wrong order."], "caution": "Some of these results are doubtful; see the notes after them.", "values": {"formation_energy_eV_per_atom": -0.468, "energy_above_hull_meV_per_atom": 59, "cohesive_energy_eV_per_atom": 4.8, "band_gap_eV": 0.0, "states_at_fermi_level_per_eV_per_atom": 0.43, "unenhanced_sommerfeld_coefficient_mJ_per_K2_per_mol_of_atoms": 1.0, "density_g_per_cm3": 10.71, "volume_Å3_per_atom": 16.16, "magnetic_order": "antiferromagnetic", "kind_of_order_is_decided_in_this_method": true, "net_moment_μB_per_formula_unit": 0.0, "formation_energy_with_spin_orbit_eV_per_atom": -0.469, "band_gap_with_spin_orbit_eV": 0.0, "states_at_fermi_level_with_spin_orbit_per_eV_per_atom": 0.43, "dimensions_of_bonding": 3, "is_polar": true, "nearest_neighbours_Å": {"Co–Ga": 2.36, "Ga–Ga": 2.49, "Hf–Co": 2.75, "Hf–Ga": 2.81}, "neighbours": {"Hf1": "9 Ga at 2.81 to 3.02 Å, 3 Co (2 at 2.89 and 1 at 3.08 Å) and 4 Hf (1 at 3.24, 1 at 3.26 and 2 at 3.69 Å)", "Hf2": "3 Co (1 at 2.75 and 2 at 2.94 Å), 9 Ga at 2.83 to 3.23 Å and 4 Hf (1 at 3.24, 1 at 3.26 and 2 at 3.69 Å)", "Co": "4 Ga (1 at 2.36, 2 at 2.37 and 1 at 2.61 Å) and 6 Hf at 2.75 to 3.08 Å", "Ga1": "3 Ga (2 at 2.49 and 1 at 2.56 Å), 1 Co at 2.61 Å and 6 Hf at 2.84 to 3.02 Å", "Ga2": "1 Co at 2.36 Å, 3 Ga (2 at 2.49 and 1 at 2.78 Å) and 6 Hf (5 at 2.83 to 2.87 and 1 at 3.23 Å)", "Ga3": "2 Co at 2.37 Å, 2 Ga at 2.56 and 2.78 Å and 6 Hf at 2.81 to 3.00 Å"}, "lowest_mixture_of_other_formulas": [{"formula": "Hf3Co2Ga4", "space_group": "P-6", "share_of_atoms": 0.5, "formation_energy_eV_per_atom": -0.531, "structure_is_by_analogy": true}, {"formula": "Hf2Ga3", "space_group": "Fdd2", "share_of_atoms": 0.278, "formation_energy_eV_per_atom": -0.561, "structure_is_from": "the Materials Project"}, {"formula": "HfCoGa2", "space_group": "I4mm", "share_of_atoms": 0.222, "formation_energy_eV_per_atom": -0.478, "structure_is_from": "the Materials Project"}], "energy_above_that_mixture_meV_per_atom": 59}, "structure": {"cell": {"a": 9.671, "b": 4.143, "c": 6.385, "beta": 130.74}, "sites": [["Hf", "2a", 0, 0, 0], ["Hf", "2a", 0.0829, 0, 0.5843], ["Co", "2a", 0.3718, 0, 0.5937], ["Ga", "2a", 0.3758, 0, 0.1893], ["Ga", "2a", 0.6902, 0, 0.9648], ["Ga", "2a", 0.7144, 0, 0.4236]], "relaxed_in": "r²SCAN", "before_relaxation": {"source": "a calculated one from the Materials Project", "space_group": "Cm", "cell": {"a": 9.666, "b": 4.187, "c": 6.407, "beta": 130.87}, "sites": [["Hf", "2a", 0, 0, 0], ["Hf", "2a", 0.0792, 0, 0.5781], ["Co", "2a", 0.3676, 0, 0.5716], ["Ga", "2a", 0.3733, 0, 0.1827], ["Ga", "2a", 0.6845, 0, 0.9561], ["Ga", "2a", 0.7147, 0, 0.4223]]}}, "notes_on_the_results": {"notes": ["Learned potentials relaxed some other structures of this formula and put them higher, and DFT didn't calculate them, so one may still be lower.", "In its magnetic order, a distortion shifts atoms by up to 0.02 Å, which is averaged out in the structure that is given."]}, "run_times": {"relaxation_and_ground_state": ["The learned potential PET-OMat, first guess at the structure, which DFT may not use (6 atoms): 11 s on 4 vCPUs (AMD EPYC).", "r²SCAN single point, 5 runs (6 atoms): from 20 s (96 k-points, spin-polarised) to 53 s (480 k-points, spin-polarised, light settings) on 4 vCPUs (AMD EPYC), summing to 2.9 min.", "r²SCAN single point, 11 runs (spin-polarised): from 20 s (12 atoms, 180 k-points, light settings) to 3.1 min (24 atoms, 288 k-points) on 16 vCPUs (AMD EPYC), summing to 9.6 min.", "r²SCAN relaxation, 3 runs (spin-polarised): from 31 s (6 atoms, 400 k-points, 6 steps) to 2.0 min (24 atoms, 105 k-points, 6 steps) on 16 vCPUs (AMD EPYC), summing to 3.4 min.", "r²SCAN single point with band energies (24 atoms, 288 k-points, bands at 346 k-points, spin-polarised): 6.9 min on 16 vCPUs (AMD EPYC).", "r²SCAN single point with density of states (24 atoms, 64 k-points, 512-point k-mesh for the density of states, spin-polarised): 3.5 min on 16 vCPUs (AMD EPYC).", "r²SCAN+SOC single point with density of states (24 atoms, 64 k-points, 512-point k-mesh for the density of states): 8.7 min on 16 vCPUs (AMD EPYC).", "Together these used 8.8 vCPU-hours."]}}